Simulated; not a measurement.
{"formula": "K2CuP2O7", "space_group": "Pnma", "property": "band gap and magnetic moments under pressure", "method": {"name": "r²SCAN, from cells of slightly less and more volume with the shape and atoms relaxed, at 0 K", "program": "dft", "known_error": "In our tests of r²SCAN on nine mostly stiff crystals without moments, the gap's dE/d ln V was on average 1.0 eV from the measured one and its dE/dP 7 meV per GPa, though a soft crystal's error per GPa can be many times that, and those tests say nothing of a magnet's slopes."}, "notes": ["The remaining notes are on the crystal's structure and ground state.", "r²SCAN can choose the wrong magnetic order, or give one to a crystal that really has none."], "caution": "Some of these results are doubtful; see the notes after them.", "values": {"gap_slope_with_pressure_meV_per_GPa": 11.4, "gap_slope_with_log_volume_eV": -0.35, "least_direct_gap_slope_with_log_volume_eV": -0.38, "log_moment_slope_with_log_volume": 0.0, "hydrostatic_bulk_modulus_GPa": 30.4}, "structure": {"cell": {"a": 14.209, "b": 5.262, "c": 9.557}, "sites": [["K", "4c", 0.0919, 0.25, 0.1282], ["K", "4c", 0.2908, 0.25, 0.8621], ["Cu", "4c", 0.3353, 0.25, 0.2331], ["P", "4c", 0.0503, 0.25, 0.7702], ["P", "4c", 0.1858, 0.25, 0.5548], ["O", "4c", 0.0765, 0.25, 0.6042], ["O", "4c", 0.1875, 0.25, 0.398], ["O", "4c", 0.4458, 0.25, 0.7179], ["O", "8d", 0.0966, 0.0117, 0.8337], ["O", "8d", 0.2288, 0.0082, 0.619]], "relaxed_in": "r²SCAN", "starting_structure": "a calculated one from the Materials Project"}, "ground_state": {"method": "r²SCAN", "program": "dft", "energy_above_hull_meV_per_atom": 0, "band_gap_eV": 2.04, "magnetic_order": "antiferromagnetic"}, "notes_on_the_results": {"notes": ["With 2% less and more volume (steps of 0.02 in ln V), and the shape and atoms relaxed, in the same magnetic order, the pressure changes by +0.65 and −0.57 GPa, which is a bulk modulus of 30.4 GPa. Each 1% of volume changes a by 0.50%, b by 0.05% and c by 0.45%.", "The r²SCAN gap changes by +7 meV when squeezed and by −7 meV when stretched, so dE/d ln V is −0.35 eV and dE/dP is 11.4 meV per GPa.", "The least direct gap changes by +8 meV when squeezed and by −8 meV when stretched, so its dE/d ln V is −0.38 eV and its dE/dP is 12.5 meV per GPa.", "The integral of the spin density's size, which is 0.09 μB per atom, changes by 0.00% when squeezed and by 0.00% when stretched, so d ln m/d ln V is 0.00.", "A slope of under 1 eV in the volume is within the method's error, so even its sign is unsure.", "The remaining notes are on the crystal's structure and ground state.", "Without a U, the gap in r²SCAN of a compound with moments on an open d shell can be several times too narrow."]}, "run_times": {"this_property": ["r²SCAN relaxation in a fixed cell, 11 runs (96 atoms, 36 k-points, spin-polarised): from 4.0 min (2 steps) to 10 min (7 steps) on 16 vCPUs (Intel Xeon), summing to 77 min.", "r²SCAN single point with band energies, 3 runs (96 atoms, 36 k-points, bands at 65 k-points, spin-polarised): 6.7 to 9.7 min each on 16 vCPUs (Intel Xeon), summing to 25 min.", "Together these used 27 vCPU-hours."]}}